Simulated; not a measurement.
{"series": "Core levels after a step on β-Si₃N₄(0001) with 6.0 NH₂ and 6.0 NH per nm²: MCl₃ binds at N–H and loses Cl as HCl", "what_changes": "the central atom M", "about": "These values are gathered from the members' own records, and the series may have further members that aren't given here. A pair of members is compared in the methods that have both. The methods disagree on it if two put it in opposite orders, each by more than any stated margin, and it's otherwise too close to tell if one is within that margin. Signs are counted likewise. A percentage is null where the mean size is within the margin. Agreement between methods doesn't show that they're right.", "quantities": [{"quantity": "Cl 2p3/2 binding energy from the clean face's vacuum level, in eV", "methods_and_checks": ["Plane-wave PAW DFT in VASP 6.6.1, as the difference of total energies with and without a core hole, corrected on a surface for the hole's periodic images. Each functional takes the same structure, which r²SCAN+rVV10 in our DFT code relaxed, mostly from a learned potential's proposal. Each element's binding energies are tied to one measured line, so the functionals' agreement on their size shows little, and it's their changes between members that test them. The runs have a frozen core, and on our test molecules r²SCAN's 2p shifts of Al, Si, P and S were on average 6 to 7% larger than all-electron PySCF's, by up to 0.6 eV, and some metals' were off by as large a share or more. A small shift whose initial- and final-state parts nearly cancel can be off by a larger one. A member with unlike atoms of an element gives the sort that its note names. Unless the quantity names an element, that atom can be of another element from one member to the next, as the one that binds comes first. Outside metals each face has its own zero, its vacuum level, so a change of binding energy between faces includes that of their potentials, and spectra wouldn't show it as it stands. Members can differ in their site and coverage, and their own records have the known errors."], "members": [{"member": "Al (monomer)", "note": "2p3/2 of Cl in AlCl2, bonded to Al; its sort is unchecked against measurements", "r²SCAN": 202.68, "HSE06": 202.65, "PBEsol": 202.72}, {"member": "B", "note": "2p3/2 of Cl in BCl2, bonded to B; its sort is unchecked against measurements", "r²SCAN": 204.18, "HSE06": 204.18, "PBEsol": 204.14}, {"member": "Sb", "note": "2p3/2 of Cl in Cl2Sb, bonded to Sb; its own record has a doubt; its sort is unchecked against measurements. Its energy was slow to settle, probably as electrons drifted into a level that the hole pulls down, so every functional's value may include some or all of that transfer.", "r²SCAN": 203.2, "HSE06": 203.2, "PBEsol": 203.22}], "agreement": {"margin": 0.1, "all methods": {"on_each_member's_sign": {"agree": 3, "disagree": 0}, "on_each_pair's_order": {"agree": 3, "disagree": 0}}, "HSE06 against r²SCAN": {"on_each_member's_sign": {"agree": 3, "disagree": 0}, "on_each_pair's_order": {"agree": 3, "disagree": 0}, "mean_difference": -0.01, "mean_absolute_difference_as_percent_of_the_mean_size": 0.0, "mean_absolute_difference_in_changes_between_members_as_percent_of_their_mean_size": 2.0}, "PBEsol against r²SCAN": {"on_each_member's_sign": {"agree": 3, "disagree": 0}, "on_each_pair's_order": {"agree": 3, "disagree": 0}, "mean_difference": 0.00667, "mean_absolute_difference_as_percent_of_the_mean_size": 0.0, "mean_absolute_difference_in_changes_between_members_as_percent_of_their_mean_size": 5.3}}}, {"quantity": "shift from the substrate's own line, of a surface atom that the species has changed, in eV", "methods_and_checks": ["Plane-wave PAW DFT in VASP 6.6.1, as the difference of total energies with and without a core hole, corrected on a surface for the hole's periodic images. Each functional takes the same structure, which r²SCAN+rVV10 in our DFT code relaxed, mostly from a learned potential's proposal. Each element's binding energies are tied to one measured line, so the functionals' agreement on their size shows little, and it's their changes between members that test them. The runs have a frozen core, and on our test molecules r²SCAN's 2p shifts of Al, Si, P and S were on average 6 to 7% larger than all-electron PySCF's, by up to 0.6 eV, and some metals' were off by as large a share or more. A small shift whose initial- and final-state parts nearly cancel can be off by a larger one. A member with unlike atoms of an element gives the sort that its note names. Unless the quantity names an element, that atom can be of another element from one member to the next, as the one that binds comes first. Outside metals each face has its own zero, its vacuum level, so a change of binding energy between faces includes that of their potentials, and spectra wouldn't show it as it stands. Members can differ in their site and coverage, and their own records have the known errors."], "members": [{"member": "Al (monomer)", "note": "1s of surface N bonded to 2 Si, and to Al of the species; its sort is unchecked against measurements", "r²SCAN": -0.37, "HSE06": -0.35, "PBEsol": -0.34}, {"member": "B", "note": "1s of surface N bonded to H and Si, and to B of the species; its sort is unchecked against measurements", "r²SCAN": 1.55, "HSE06": 1.56, "PBEsol": 1.47}, {"member": "Sb", "note": "1s of surface N bonded to H and Si, and to Sb of the species; its own record has a doubt; its sort is unchecked against measurements. Its energy was slow to settle, probably as electrons drifted into a level that the hole pulls down, so every functional's value may include some or all of that transfer.", "HSE06": 1.14, "PBEsol": 1.1}]}]}